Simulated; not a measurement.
{"formula": "FrCu3SeS", "space_group": "P3m1", "property": "spin–orbit splittings at the band edges", "method": {"name": "r²SCAN with spin–orbit coupling", "program": "dft", "known_error": "In our tests on 11 semiconductors with no atom heavier than tellurium, r²SCAN's split-off energies were typically 5% under the measured ones (in Carrier and Wei, arXiv:cond-mat/0403409), while its gaps are usually too narrow, and its spin splittings have had only one test against measurement (Sakano et al., arXiv:1205.3005)."}, "notes": ["The bands, and so the gap, were made self-consistent with spin–orbit coupling, with no atom moved.", "The remaining notes are on the crystal's structure and ground state.", "Nearly all the compounds of Fr from which the hull is built are copies of like elements' compounds, so a missing competing phase is likelier than usual.", "r²SCAN+rVV10 puts Cu's and Ag's filled d levels too high, so such a compound's gap is typically 0.6 to 1.1 eV too narrow, and can close."], "values": {"r²SCAN_gap_without_the_coupling_eV": 1.7, "r²SCAN_gap_with_the_coupling_eV": 1.66, "valence_top_at": "A", "conduction_bottom_at": "Γ", "valence_spin_splitting_meV": 0, "valence_spin_splitting_coefficient_α_eV_Å": "under 0.05", "conduction_spin_splitting_meV": 0, "conduction_spin_splitting_coefficient_α_eV_Å": 0.12}, "structure": {"cell": {"a": 5.294, "c": 7.027}, "sites": [["Fr", "1a", 0, 0, 0], ["Cu", "3d", 0.5002, 0.4998, 0.4745], ["Se", "1b", "1/3", "2/3", 0.7153], ["S", "1c", "2/3", "1/3", 0.2571]], "relaxed_in": "r²SCAN+rVV10", "starting_structure": "a guess, made by putting other elements into another crystal's structure, with its cell estimated from like compounds, by learned potentials and a fit to DFT's volumes"}, "ground_state": {"method": "r²SCAN+rVV10", "program": "dft", "energy_above_hull_meV_per_atom": 46, "magnetic_order": "none"}, "notes_on_the_results": {"notes": ["Without the coupling, neither edge is a threefold level that lies clear of the other bands, so no split-off energy is given.", "Spins at the valence edge: the band's two branches lie within 1 meV of each other. Near A they have no splitting that is linear in k, or one with a coefficient under 0.05 eV Å.", "Spins at the conduction edge: the band's two branches lie within 1 meV of each other. Near Γ they part by 2αk, with a linear coefficient α of 0.12 eV Å across [0 0 1] and next to nothing along it. The spins circle round the point at right angles to k, in Rashba's pattern. Their component along any one axis makes up at most 50% of their squared length, with each direction of k weighted by its splitting squared. Rashba's pattern makes up 100% of the spins' squared length, with the same weights."]}, "run_times": {"this_property": ["r²SCAN single point, 2 runs (6 atoms): 10 s (72 k-points) and 25 s (288 k-points) on 4 vCPUs (Intel Xeon).", "r²SCAN single point with band energies, 2 runs (6 atoms, 72 k-points): 12 s (bands at 8 k-points) and 24 s (bands at 60 k-points) on 4 vCPUs (Intel Xeon).", "r²SCAN+SOC single point with band energies (6 atoms, 72 k-points, with a search for the band edges over many further k-points): 48 s on 16 vCPUs (AMD EPYC).", "Together these used 18 vCPU-minutes."]}}